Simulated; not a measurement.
{"formula": "LaMnN2", "space_group": "Pmmn", "property": "magnetocrystalline anisotropy and orbital moments", "method": {"name": "r²SCAN with spin–orbit coupling, in the projected form, by second variation", "program": "dft", "known_error": "Our tests hardly cover such a crystal, and so don't give its error. r²SCAN has no unique form for spins that can tilt. On 60 random magnets with small cells, in the DFT code but with older PAW data and coarser k-meshes, the spin–orbit part in its multicollinear form, which we trust less, differed from the projected form's by a median of 21%, and had the other sign for 6. In the projected form, second variation came within 10% of self-consistent runs for 56 of the 58 of those that had both."}, "notes": ["These values belong to the calculated collinear order, which may well not be the real one, and another order would have others.", "In the calculated order, spins are opposed in half of the Mn–Mn pairs at 2.96 Å and in all at 3.55 Å. The real crystal's pattern can be another.", "The anisotropy is for 0 K, and includes the dipolar energy. We haven't tested the orbital moments against measurements.", "The remaining notes are on the crystal's structure and ground state.", "r²SCAN can choose the wrong magnetic order, or give one to a crystal that really has none."], "caution": "Some of these results are doubtful; see the notes after them.", "values": {"anisotropy_constant_MJ_per_m3": 0.19, "anisotropy_energy_meV_per_magnetic_atom": 0.064, "easy_axis": "[1 0.02 0]", "hard_axis": "[−0.03 1 0]", "direction_is_clear_of_the_known_error": null, "orbital_moments_μB": {"spins along [1 0.02 0]": {"Mn": -0.01}, "spins along c": {"Mn": -0.007}}}, "structure": {"origin_choice": 2, "cell": {"a": 3.547, "b": 3.896, "c": 7.774}, "sites": [["La", "2a", 0.25, 0.25, 0.1693], ["Mn", "2a", 0.25, 0.25, 0.5868], ["N", "2a", 0.25, 0.25, 0.8485], ["N", "2b", 0.25, 0.75, 0.5649]], "relaxed_in": "r²SCAN", "starting_structure": "a calculated one, made by putting other elements into a structure from the Materials Project or the Crystallography Open Database and relaxing it with the learned potential PET-OMat"}, "ground_state": {"method": "r²SCAN", "program": "dft", "energy_above_hull_meV_per_atom": 0, "magnetic_order": "antiferromagnetic"}, "notes_on_the_results": {"notes": ["These values may be far off, even in sign, since it is an insulator whose Mn has 4 of one spin's d orbitals, and none of the other's, over 80% full.", "Spin–orbit coupling is added to the collinear state by second variation. In r²SCAN the spin moments within atomic spheres are Mn ±2.93 μB. Without spin–orbit coupling, and on a rough k-mesh, the gap is about 0.5 eV.", "The easiest direction comes out as [1 0.02 0]. Spins along c cost 0.064 meV per magnetic atom more, and along [−0.03 1 0], the hardest, 0.531. The barrier between the first two is K = 0.190 MJ/m³. In our tests on insulators semilocal functionals have missed by as much as this K, so which direction is easiest is in some doubt. The order has less symmetry than the crystal, and these directions are for one of its domains.", "In meV per magnetic atom, the energy along c less that along [1 0.02 0] is made of +0.094 from spin–orbit coupling in second variation and −0.030 from the dipolar fields between the atoms (without a sample's shape). Half the change in each element's spin–orbit energy is La −0.031, Mn +0.127, N −0.001. That splits what two elements cause together equally between them, and would add up to the first part if second order were exact.", "Orbital moments are means over a site's atoms, projected on orthogonalised (Löwdin) atomic orbitals, in second variation, and positive where parallel to the atom's spin.", "The dipolar part is summed over the spin density of the run without spin–orbit coupling. It leaves out each atom's field on itself, taking an atom to be all the points that lie nearest to it. With touching spheres as the atoms, it would be −0.022 meV per magnetic atom, in place of −0.030.", "In its projected form, r²SCAN sees the spin density only along the direction that is being tested, so a tilt of the spins away from that direction has no exchange field.", "The finest k-mesh has 512 points, with a smearing of 0.05 eV. The directions are compared by their free energies at that smearing. The PAW data and the cutoff, of 561 eV, are the defaults of the DFT code.", "The remaining notes are on the crystal's structure and ground state.", "Without a U, the gap in r²SCAN of a compound with moments on an open d shell can be several times too narrow."]}, "run_times": {"this_property": ["r²SCAN single point (16 atoms, 64 k-points, spin-polarised): 68 s on 4 vCPUs (Intel Xeon).", "NumPy and SciPy, dipolar sum over the spin density: 22 s on 4 vCPUs (Intel Xeon).", "r²SCAN single point with force-theorem magnetic anisotropy, continued from the converged state, 2 runs (16 atoms, 64 k-points, spin-polarised): 4.0 min and 15 min (512-point k-mesh for the non-self-consistent bands) on 4 vCPUs (Intel Xeon).", "Together these used 82 vCPU-minutes."]}}